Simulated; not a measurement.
{"formula": "In2O3", "space_group": "Pnma", "property": "lattice thermal conductivity", "of": {"temperature_K": 300}, "method": {"name": "harmonic phonons by finite displacements in r²SCAN", "program": "Our DFT code for the forces and phonopy 4.13 for the interpolation, with our own scripts for the force constants and sums", "known_error": "In our tests of r²SCAN, 11 of 136 crystals with a measured structure had an imaginary mode, and in 7 crystals whose lowest mode was at 20i to 73i cm⁻¹, VASP's lay within 9 cm⁻¹ of it."}, "notes": ["The remaining notes are on the crystal's structure and ground state.", "The gap of an oxide of Zn, Cd, In or tetravalent Sn in r²SCAN is often half the real one."], "caution": "Some of these results are doubtful; see the notes after them.", "structure": {"cell": {"a": 5.733, "b": 3.162, "c": 13.083}, "sites": [["In", "4c", 0.2022, 0.25, 0.1863], ["In", "4c", 0.2607, 0.25, 0.9465], ["O", "4c", 0.0181, 0.25, 0.4078], ["O", "4c", 0.1505, 0.25, 0.7766], ["O", "4c", 0.3802, 0.25, 0.5669]], "relaxed_in": "r²SCAN", "starting_structure": "a calculated one from the Open Quantum Materials Database"}, "values": {"conductivity_W_per_m_K": null}, "ground_state": {"method": "r²SCAN", "program": "our DFT code", "energy_above_hull_meV_per_atom": 223, "magnetic_order": "none"}, "notes_on_the_results": {"notes": ["No conductivity was calculated, since the Boltzmann equation needs every phonon to be real.", "There are imaginary modes at 5 of the 12 wavevectors that were calculated. The lowest calculated mode is 133i cm⁻¹ at Γ. It has 62% of its kinetic energy on In and 38% on O, and moves the atoms mostly along b. O moves furthest. So the crystal would distort at 0 K, unless zero-point motion prevents it. Heat can make such a structure stable, which harmonic phonons can't show.", "The remaining notes are on the crystal's structure and ground state.", "The crystal lies 223 meV per atom above another structure of this formula, a measured one (COD 2310009) in space group Ia-3."]}, "run_times": {"this_property": ["Our DFT code, r²SCAN single point, 115 runs: from 19 s (20 atoms, 256 k-points) to 4.0 min (80 atoms, 64 k-points) on 16 vCPUs, summing to 2.9 h.", "Our DFT code, r²SCAN DFPT permittivity and Born charges with their ground state (20 atoms, 100 k-points, 448-point k-mesh for the density and further k-points of its own for the field's response): 13 min on 4 vCPUs (Intel Xeon 6975P-C).", "phonopy, phonon spectrum and thermal properties from given force constants (20 atoms): 6 s on 4 vCPUs (AMD EPYC).", "phonopy, phonon density of states from given force constants (20 atoms): 3 s on 4 vCPUs (AMD EPYC).", "Together these used 48 vCPU-hours."]}}